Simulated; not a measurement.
{"step": "Ta(HF)NF2* → TaNF2* + HF*", "face": "ε-TaN(10-11)", "about": "Part of a network of reactions for the thermal atomic layer deposition of TaN on itself. The slab was cut from the crystal at rev-vdW-DF2's lattice (a = 5.210, c = 2.913 Å), and is 9.2 Å thick, with its lowest 58% of atoms held and N outermost. In rev-vdW-DF2 it had the lowest surface energy of 12 endings with the film's own formula, of 4 low-index faces that aren't polar, each in its smallest cell. In rev-vdW-DF2's tests of this slab with Cl, CO and an adatom, a finer k-mesh than the energies' moved an energy of adsorption by up to 0.02 eV (0.7%), a wider cell (where the site was the same) by 0.006 eV (0.3%), and more held layers by 0.03 eV (1.1%), where the percentages are of those energies' mean size. Vibrations are taken on a rigid slab, so by the reduced mass the stretch of a bond to one of its N, other than H's, can be a quarter or more too low. The film is taken to be this form of the crystal, though it may grow in another, or be amorphous.", "method": "Plane-wave PAW DFT in our DFT code. rev-vdW-DF2 made the structures and vibrations, from starts that learned potentials proposed, and r²SCAN+rVV10, optB88-vdW and RPBE are single points on those structures. optB88-vdW is close kin to rev-vdW-DF2, so their agreement shows little, and RPBE has no dispersion, so it binds large fragments too weakly. A star marks what is adsorbed. Each fragment is alone in its cell on a clean face, where a film that grows is crowded and rough. Energies are electronic, with no zero-point energy unless they say so. The slab is Ta48N48, with its lowest 56 atoms held, in a cell of 1.12 nm² by 25 Å, with a dipole correction. Its k-mesh is 2×2 shifted for structures and 3×3 shifted for energies, which are extrapolated from a Gaussian smearing of 0.2 eV. Each energy had a search for lower electronic states. rev-vdW-DF2's also tested for a magnet, and the other methods have spin only where it found one. Wavenumbers are with the slab held still, so by the reduced mass the stretch of a bond to one of its atoms is too low, by up to about half where that atom is much the lighter. Reactants and products are each at their lowest found, and apart, from runs that aren't among those timed here. Atoms count as bonded within 1.22 times the sum of their covalent radii plus 0.1 Å, and hollows of different stacking aren't told apart.", "search": "The learned potential PET-MAD began 18 scans and 40 guesses with the bonds half made, and refined the lowest, which it also tried at 24 other places. Another learned potential climbed from 32 copies of the lowest tops. DFT tried 3 of the lowest paths, and a lower one may exist. Moves between sites and conformers are taken to be faster than the step. One calculator jumped between all these structures, which is the likely cause of any warning on its trajectory's energy.", "known_errors": ["Against 15 barriers of small molecules on Ru, Rh, Ir and NiAl, derived from measurements (three are those of functionals that match molecular beams, one of them RPBE), the mean absolute error was 0.41 eV (46% of the mean size) in rev-vdW-DF2, 0.50 (55%) in r²SCAN+rVV10, 0.35 (39%) in optB88-vdW and 0.16 (18%) in RPBE. On average rev-vdW-DF2 put the 7 from the gas 0.56 eV (77%) too low, the 5 splittings on the surface 0.29 eV (31%) too low and the 3 recombinations 0.28 eV (22%) too high. In rev-vdW-DF2, 29 differences between them of over 0.2 eV (0.87 on average) were 58% off, and 86% had the right sign. So rev-vdW-DF2 missed our pass mark (0.2 eV and 25%, with differences under 50% off and 85% right in sign). RPBE met it. Trends between faces are barely tested. No measured case had a halogen, a precursor or a large ligand, or was on Mo or a silicide.", "In all 26 whole reactions that were checked against tabulated enthalpies (of metal halides, carbonyls and RuO₄), all four methods put the way from the gaseous precursor to the film too far uphill, by a mean 1.6 to 1.9 eV a molecule (47% to 57% of the mean size). Their spread doesn't show this error, and how it's shared among the steps is unknown.", "A random 162 steps were searched again on PET-MAD alone, about three times as hard and from another seed. In rev-vdW-DF2 its top was over 0.1 eV lower (about 14% of a typical barrier) in 24, and that much higher in 11. Only 10 of the lower ones were converged saddles that lead to the products, and those were at most 0.5 eV lower.", "As a test of the program alone, VASP made r²SCAN+rVV10 single points on the same structures for 1099 steps of smaller fragments without spin. Its barriers differed from our DFT code's by a mean 0.004 eV (0.6% of their mean size), and by at most 0.03."], "outcome": "The top is a saddle that was converged on DFT's forces, with a negative curvature along its mode. DFT relaxations from its two sides gave the structures before and after it. Those could stop at 0.05 eV/Å, so either may be a shelf and no true minimum.", "top_above_the_reactants_eV": {"rev-vdW-DF2": 0.11, "r²SCAN+rVV10": 0.13, "optB88-vdW": 0.1, "RPBE": 0.05, "range": "0.08 eV, of values near zero (0.03 eV without RPBE)"}, "rates": {"about": "By transition-state theory, at kT/h over the highest in free energy of the top and the two sides, with no tunnelling, diffusion or count of equivalent paths. Where two fragments meet, a constant is per site, and is to be multiplied by both coverages. The adsorbate's atoms vibrate harmonically on a rigid slab, with imaginary modes and those under 50 cm⁻¹ raised to that, which understates the entropy of what is loosely bound.", "°C": [200, 300, 400], "forward": {"rev-vdW-DF2_zero_point_change_to_the_top_eV": -0.02, "rev-vdW-DF2_prefactor_over_the_top_at_300_°C_per_s": "6.9e+12", "log10_rate_constant_per_s": {"rev-vdW-DF2": [11.9, 12.1, 12.2], "r²SCAN+rVV10": [11.7, 11.9, 12.1], "optB88-vdW": [11.9, 12.1, 12.3], "RPBE": [12.5, 12.6, 12.6], "range": [0.8, 0.7, 0.5], "range_without_RPBE": [0.2, 0.2, 0.2]}}}, "in_rev-vdW-DF2": {"apart": {"Ta(HF)NF2*": "Ta to 2 N and 4 Ta; F to 1 Ta; N to 2 Ta", "TaNF2*": "Ta to 2 N and 4 Ta; F to 1 Ta; N to 2 Ta"}, "along_the_path": {"before": {"eV_against_the_top_on_the_structures_mesh": -0.08, "parting_Ta1–F2_Å": 2.45, "bonded": "Ta to 2 N and 4 Ta; F to 1 Ta; N to 2 Ta"}, "top": {"eV_against_the_top_on_the_structures_mesh": 0.0, "parting_Ta1–F2_Å": 3.12, "bonded": "Ta to 2 N and 4 Ta; F to 1 Ta; N to 2 Ta"}, "after": {"eV_against_the_top_on_the_structures_mesh": -2.82, "parting_Ta1–F2_Å": 5.46, "bonded": "Ta to 2 N and 4 Ta; F to 1 Ta (×2); H to 2 Ta; N to 2 Ta"}}, "at_the_top": {"bonds_to_the_slab_Å": {"Ta1–N(s)": [2.0, 2.19], "Ta1–Ta(s)": [2.74, 3.24, 3.3, 3.42], "F4–Ta(s)": [2.15], "N6–Ta(s)": [2.07, 2.15]}, "own_bonds_Å": {"F2–H3": 0.95, "Ta1–F4": 2.16, "Ta1–F5": 1.9, "Ta1–N6": 1.96}, "bader_charge_e": -0.58, "bader_charges_e": {"Ta1": 2.32, "F2": -0.75, "H3": 0.71, "F4": -0.76, "F5": -0.67, "N6": -1.44}, "work_function_eV": {"clean": 4.28, "with_it": 4.76}, "d_band_centre_of_the_bonded_atoms_when_clean_eV": 0.92, "largest_move_of_a_slab_atom_Å": 0.13, "wavenumbers_cm-1": "53i 59 89 97 101 144 154 190 224 304 324 350 485 498 533 625 688 3649", "structure_Å": "Ta1 0.00 0.00 1.11; F2 1.21 2.68 2.15; H3 1.93 2.07 2.16; F4 2.09 0.37 1.53; F5 -0.22 -0.45 2.94; N6 -1.50 1.14 0.56; Ta(s) -1.33 0.07 -1.29; Ta(s) 0.69 -2.54 -0.87; Ta(s) 0.65 2.70 -0.89; N(s) 0.73 0.64 -0.85; Ta(s) 2.84 0.04 -0.46; N(s) -0.83 -1.53 0.13; Ta(s) -2.44 2.67 -0.48"}}, "notes": ["HF* has no energy, as it relaxed to F* + H*.", "Past the top further bonds part, to give TaNF2* + F* + H*, so the path doesn't end at the equation's products, and any backward rate follows only from detailed balance."], "doubts": ["Some of these results are doubtful; see the notes after them."], "notes_on_the_results": {"doubts": ["No minimum was found for HF on this face, so the barrier leaves out the products. With HF as a gas they lie 0.38 eV above the reactants in rev-vdW-DF2, and 0.27 eV above this top, so freeing it takes at least that much more."]}, "run_times": ["a search for a fragment's poses with the learned potential PET-MAD (102 atoms): 1,135 s on 16 vCPUs (AMD EPYC).", "a search for a step's saddles with the learned potential PET-MAD (102 atoms): 2,301 s on 16 vCPUs (AMD EPYC).", "rev-vdW-DF2 search for a saddle and its ends in our DFT code, with the learned potential PET-MAD choosing the steps, 2 runs (102 atoms): 464 to 4,557 s each on 16 vCPUs (AMD EPYC).", "rev-vdW-DF2 relaxation of a slab in our DFT code (96 atoms): 72 s on 16 vCPUs (AMD EPYC).", "rev-vdW-DF2 single point on a slab in our DFT code, with a search for lower electronic states, 3 runs (96 to 102 atoms): 51 to 1,121 s each on 16 vCPUs (Intel Xeon).", "r²SCAN+rVV10 single point on a slab in our DFT code, with a search for lower electronic states, 2 runs (96 to 102 atoms): 514 to 895 s each on 16 vCPUs (Intel Xeon).", "optB88-vdW single point on a slab in our DFT code, with a search for lower electronic states, 2 runs (96 to 102 atoms): 78 to 165 s each on 16 vCPUs (AMD EPYC, Intel Xeon).", "RPBE single point on a slab in our DFT code, with a search for lower electronic states, 2 runs (96 to 102 atoms): 153 to 286 s each on 16 vCPUs (Intel Xeon).", "searches for saddles and their ends with a learned potential, and not DFT (102 atoms): 29 s on one shared H100.", "rev-vdW-DF2 force constants of an adsorbate by finite differences in our DFT code (102 atoms): 686 s on 16 vCPUs (AMD EPYC)."]}